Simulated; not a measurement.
{"formula": "LaRhSb", "space_group": "P6_3/mmc", "property": "optical response and colour of a metal", "method": {"name": "r²SCAN+rVV10", "program": "dft", "known_error": "In our tests on 21 metals, its reflectance near 633 nm missed the measured one by 4 percentage points in the median, but by 19 to 28 in copper, TiN and AuAl₂, and in an earlier test by 38 in VN."}, "notes": ["The spectrum is that of independent particles, without local fields or spin–orbit coupling. The free electrons' damping isn't calculated, but taken as 0.1 eV. The transitions between bands are smeared by 0.1 eV, and their lifetimes, which would smooth peaks and dips, are left out.", "A reflectance is a flat surface's at normal incidence, and the colour is that of its mirror reflection in daylight. They and ε are means over polarisations. The film is free-standing and has that mean ε, and the sunlight is AM1.5G. The sphere is far smaller than the wavelength, and a value for a range is a mean over photon energy. The dip is the lowest clear local minimum from 390 to 750 nm, and its place is only rough.", "r²SCAN+rVV10 misplaces the f levels of La, so the transitions from or to them are unreliable.", "The lowest plasmon is taken as the first energy at which ε₁ rises through zero with an ε₂ under 2, or under 5 if that zero is sharp. The strongest peak of energy loss can lie far higher. Over 8 eV ε₁ often grazes zero, so the plasmon can be many eV wide, and another zero could have counted. Its energy hasn't been tested against measurement."], "caution": "The crystal's structure or ground state is in some doubt; see the notes after the results.", "structure": {"cell": {"a": 4.5, "c": 8.478}, "sites": [["La", "2a", 0, 0, 0], ["Rh", "2c", "1/3", "2/3", 0.25], ["Sb", "2d", "1/3", "2/3", 0.75]], "relaxed_in": "r²SCAN+rVV10", "starting_structure": "a calculated one from the Alexandria database"}, "values": {"unscreened_plasma_energy_of_free_electrons_eV": 3.96, "least_unscreened_plasma_energy_over_polarisations_eV": 3.19, "polarisation_of_plasmon_and_onset": "across c", "lowest_plasmon_eV": 12.74, "interband_onset_eV": null, "reflectance_percent": {"450 nm": 44, "550 nm": 35, "633 nm": 47, "650 nm": 47}, "permittivity_at_633_nm": {"ε1": 0.65, "ε2": 12}, "dip_in_reflectance": {"wavelength_nm": 560, "reflectance_percent": 33}, "interband_ε2": {"0.5 eV": 40, "0.75 eV": 34, "1 eV": 22, "1.25 eV": 15, "1.5 eV": 14, "2 eV": 11, "3 eV": 9.5, "5 eV": 8.0}, "colour_CIELAB": {"L*": 69, "a*": 6, "b*": -5, "C*": 8}, "sunlight_absorbed_by_an_opaque_piece_percent": 49, "daylight_through_a_10_nm_film_percent": 38, "width_of_hyperbolic_range_eV": 0.0, "absorption_of_a_small_sphere_in_water_um2_per_um3": {"400 to 700 nm": 20, "700 to 1350 nm": 8.2}, "mean_interband_ε2_from_800_to_2500_nm": 24}, "ground_state": {"method": "r²SCAN+rVV10", "program": "dft", "energy_above_hull_meV_per_atom": 42, "magnetic_order": "none"}, "notes_on_the_results": {"notes": ["The free electrons' plasma energy is 3.96 eV (4.3 across c and 3.2 along c). The plasmon is given for light polarised across c, where the crystal conducts best. That polarisation's ε₁ first rises through zero at 2.11 eV, but with an ε₂ of 6.0 that is too damped to count as a plasmon. The lowest zero that is sharp, or has little loss, is the plasmon at 12.74 eV.", "Up to 8 eV, the mean ε₂ of the transitions between bands has local peaks of 42 at 0.6 eV, 13 at 2.5 eV and 9.1 at 4.3 eV. For light polarised across c, the ε₂ of the transitions between bands is already over 1 at 0.3 eV, the lowest energy that is looked at, so no onset is given. A clear window, in which it stays under 1 just above the plasmon, is looked for only where the plasmon lies under 5 eV.", "At 633 nm, by axis, ε is −3.0 + 10i across c and 7.9 + 14i along c. Depending on the polarisation, it reflects 50% across c and 42% along c, a contrast of 7 points by the unrounded values.", "Between 0.5 and 5 eV, a small sphere of it in water absorbs with its most prominent peak at 2.08 eV, where its cross-section for each volume is 23 μm² per μm³ and ε is −1.2 + 6.6i for the polarisation that absorbs most. By 5 eV that cross-section has risen further, to 48. The sphere's plasmon needs ε₁ near −3.5 and a small ε₂.", "From 5.57 eV to 6.53 eV, ε₁ is negative for one polarisation and positive for another, and that is the widest of several such stretches. But to count as hyperbolic it has to be larger in size than ε₂ in both, and no such range is 0.05 eV wide. Within that stretch it comes nearest at 5.84 eV, where ε is −1.0 + 7.2i across c and 2.3 + 6.6i along c.", "The remaining notes are on the crystal's structure and ground state.", "The crystal lies 42 meV per atom above another structure of this formula, one from the Materials Project in space group Pnma."]}, "run_times": {"this_property": ["r²SCAN+rVV10 single point with independent-particle optics (6 atoms, 500 k-points, 120 bands, k·p interpolation between the k-points): 40 s on 4 vCPUs (Intel Xeon)."]}}